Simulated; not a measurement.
{"formula": "Y2Cr2C3", "space_group": "C2/m", "property": "vacancy", "of": {"defect": "Cr vacancy", "charge": 0}, "method": {"name": "r²SCAN supercell, relaxed in a fixed cell", "program": "dft", "known_error": "In 25 pure metals the vacancy's energy was 0.3 eV from the measured one on average and up to 1.1 eV off; no alloy or metallic compound was checked, and of magnetic compounds only two oxides, whose O vacancies were 0.3 and 0.9 eV too high."}, "notes": ["It is in an antiferromagnetic supercell of 84 atoms that repeats every 10.4 Å.", "In the compound the chemical potential of Cr is at most its element's, and wherever it is lower, the vacancy costs less by as much.", "The remaining notes are on the crystal's structure and ground state.", "r²SCAN can give a metal moments that are too large, or that the real one lacks, and can choose the wrong order."], "structure": {"cell": {"a": 10.409, "b": 3.398, "c": 5.547, "beta": 105.75}, "sites": [["Y", "4i", 0.3943, 0, 0.6824], ["Cr", "4i", 0.1562, 0, 0.8906], ["C", "2a", 0, 0, 0], ["C", "4i", 0.2874, 0, 0.2276]], "relaxed_in": "r²SCAN", "starting_structure": "a calculated one from the Materials Project"}, "values": {"formation_energy_with_its_atom_put_in_its_element_eV": 2.48, "the_same_with_no_atom_moved_eV": 3.7, "element_as": "antiferromagnetic bcc Cr (space group Im-3m)", "change_of_net_moment_muB": 3.7}, "ground_state": {"method": "r²SCAN", "program": "dft", "energy_above_hull_meV_per_atom": 0, "magnetic_order": "antiferromagnetic"}, "notes_on_the_results": {"notes": ["Relaxing moves the nearest atoms: 4 C by 0.12 to 0.24 Å outwards. The distances that shorten by 0.4 Å or more, to under 3.6 Å, are 1 C–Y from 3.21 to 2.81 Å and 1 C–Y from 3.49 to 3.00 Å.", "A learned potential (PET-OMat) gave DFT its first guess, and found no other low minimum by pushing the atoms around this vacancy. From the undistorted crystal, DFT reached the same energy."]}, "run_times": {"this_property": ["The learned potential PET-OMat, relaxations of a supercell with a vacancy (83 atoms, 1 defect position): 58 s on 16 vCPUs (AMD EPYC).", "r²SCAN relaxation in a fixed cell, 3 runs (20 k-points, spin-polarised): from 2.8 min (84 atoms, 5 steps) to 3.2 min (83 atoms, 5 steps) on 16 vCPUs (AMD EPYC), summing to 9.2 min.", "r²SCAN single point, 4 runs (spin-polarised): from 10 s (14 atoms, 120 k-points) to 9.2 min (83 atoms, 135 k-points) on 16 vCPUs (AMD EPYC), summing to 12 min.", "Together these used 6.0 vCPU-hours.", "Its runs, timed or not, include those on the perfect crystal, but not any shared ones behind its element's energy."]}}